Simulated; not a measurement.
{"film": "PtSi", "face": "PtSi(011)", "precursor": "Pt(CH3)3Cp", "co_reactants": ["SiH4"], "abbreviations": {"CpH": "cyclopentadiene, C5H6", "Cp": "cyclopentadienyl, C5H5"}, "about": "A calculated cycle of thermal atomic layer deposition (ALD), in growth on one face of the film itself, so it says nothing of nucleation on another material. Its values are calculated, and use a measurement only where they say so. The precursor and the process may never have been tried, and volatility wasn't calculated. * marks an adsorbed species, (g) a gas and (s) a solid. Formulas show which atoms are joined, and no multiple bonds.", "caveat": "In rev-vdW-DF2's tests of this slab with Cl, CO and an adatom, a finer k-mesh than the energies' moved an energy of adsorption by up to 0.02 eV (1.4%), and more held layers by 0.11 eV (9.7%), where the percentages are of those energies' mean size.", "series": ["Thermal ALD on PtSi(011) with SiH4, in which the metal's precursor changes", "Thermal ALD on PtSi(011) from Pt(CH3)3Cp, in which the co-reactant changes", "Thermal ALD from Pt(CH3)3Cp and SiH4, in which the film or its face changes"], "conditions": "Pt(CH3)3Cp at 10 Pa for 2 s, then SiH4 at 100 Pa for 10 s, each followed by 5 s in vacuum.", "method": {"slab": "The slab was cut from the crystal at rev-vdW-DF2's lattice (a = 5.657, b = 3.626, c = 5.967 Å), and is 8.2 Å thick, with its lowest 50% of atoms held and Si outermost. In rev-vdW-DF2 it had the lowest surface energy of 37 endings of 9 low-index faces that aren't polar, each in its smallest cell, at chemical potentials midway between those of the film's equilibria with its two neighbouring solids.", "dft": "Plane-wave PAW DFT in our DFT code. Each adsorbed fragment and each step was calculated alone on a slab about 11 to 14 Å wide. Learned potentials proposed poses and paths, and rev-vdW-DF2 gave the structures and the adsorbates' harmonic vibrations. r²SCAN+rVV10, optB88-vdW and RPBE are single points on those. optB88-vdW is close kin to rev-vdW-DF2, so their agreement shows little. RPBE has no dispersion, and can leave a molecule unbound on those structures, which acts as a false barrier to its landing, so its kinetics means little for bulky precursors.", "network": "The steps were listed by rule: the loss of each ligand, the scissions of small fragments, chosen transfers of H and of ligands, and the ways to volatile products. A step outside that list may be faster. A metal complex or silane that any of our cycles doses is taken only in the pose in which it lands, even where a step makes it on the face. Some have a form that is lower by 0.2 to about 2 eV, so such a step can be far too slow. A larger ligand breaks down only by the one or two routes that a rough search with the learned potential PET-MAD found easiest, and takes H in one order. That choice matters: for one Ru precursor, adding other cycles' carbon fragments cut the growth 7 to 600 times, and the precursor's own deposition thousands of times.", "rates": "Harmonic transition-state theory, on the adsorbates' own modes less a saddle's lowest, with those under 50 cm⁻¹ raised to that, and ideal gases with their full entropy. There's no tunnelling, and equivalent paths count once. Diffusion and a molecule's landing in its adsorbed state are assumed to have no barrier. An atom joins or leaves a solid, with no barrier, as a bare adatom. On a flat face a lone one usually lies well above the solid, so the last ligand may leave more easily at a real step or island. A metal atom can also do so with one of the face's O, as at a kink, and in a further run with one halogen. Either can give etching, which may or may not be real. Where DFT's layers of a compound film's own elements, or of Al or Zn, gather into islands, atoms also pass straight between those and the solids, which can speed etching as well as growth, though a step's values are a lone adatom's. Other atoms first have to leave theirs.", "simulation": "Our own mean-field rate equations, with 15 sites a nm² and nothing fitted to measurements, ran from the clean face for up to 100 cycles. Residues can go on building up for thousands, so even a growth that isn't marked as still changing may later fall, or stop. By-products never return, one with a metal, Si or B but no C or H leaves no faster than its vapour pressure in that functional allows (where it isn't also a reactant, and the calculated solids and 100 Pa of O2 can make it up; RPBE's is often many powers of ten above the others', and can give false etching), and the face keeps its structure. In a cycle, residues stay on top and block the face, and a solid that their chemical potentials favour is only noted. The precursor was also run by itself, on the steps that all its cycles on this face share, and once more with its metal's carbides, nitrides, oxides and phosphides free to grow and one atomic layer of the film within reach. Any carbon of its own can also become graphite, with no barrier, in a third such run, and in no other. In those three its own O, and its N except on a nitride, are crowded as its other fragments are. No other solid has a surface of its own, so the model can miss the growth of an oxide that ends a real window. The cycles ended sooner only where they repeated exactly, or were very slow to integrate. Any others are marked as still changing if their deposit varied by over 5% plus 0.005 atoms a nm² in the last 30, unless they swing. A swing's mean can depend on the time steps. The metal and each calculated compound of the film's two elements can grow, with no barrier to nucleation or to mixing, though a bare metal atom reaches a compound only through its pure solid, and one atomic layer of the earlier film can react in each cycle, or in the whole of a reactant's run by itself. Many windows rest on that depth. Pt2Si3 is left out, as it's unstable to PtSi and Si at 300 °C in all four functionals. Si or B that nothing takes up stays adsorbed, so its dose limits itself by assumption. Bare foreign adatoms that are under 1e-20 a site name no solid, unless the face also holds islands of them, or bare carbon chains.", "crowding": "A fragment's binding weakens as in DFT's layers of it, or of one with the same two or more atoms other than H, and steeply beyond the densest, which a small cell can make too sharp for a large ligand. Any other, and NH3, is raised by the layer's spreading pressure times its van der Waals footprint, and if it's volatile by at most its binding. Any attraction in DFT's layers is left out, unless single atoms gather into islands. A gas with a calculated vapour pressure counts as volatile above 1e-4 Pa, a sharp switch that can itself start or stop the growth. Only this cycle's own layers lend their curves, so another cycle on this face may crowd the same fragment differently. A molecule that may lie on top of the layer takes almost no room, so one that evaporates slowly can pile up past a layer. A metal complex's saddle is raised as its reactants are, and any other by the mean of its two sides. There are no hydrogen bonds between unlike species, so NH3 and H2O are hindered too much. In 5678 of our rev-vdW-DF2 calculations of a fragment or a saddle in a layer of another, made after this rule was chosen, the mean rise was 0.52 eV, and 0.80 eV by this rule, whose mean error was 0.50 eV (77% of the rises' mean size). 40% of those layers were of O, CO, Cl or F, and 75% on pure metals. A full layer can jam, since a step's products need their whole size in it, which can give a false lack of growth. Growth can be very sensitive to those sizes: making one residue 7% smaller cut one cycle's a hundredfold, and giving fragments that differ only in H their own sizes, in place of one, moved some onsets by over 200 K, in several functionals alike. The model also assumes that H crowds only H, that bare metal atoms crowd only each other, that a co-reactant's own O, N, halogen, Si, B, Al or Zn species crowd only each other (but for O beside a halide or oxide precursor), and that all the rest crowd each other. In DFT's layers those groups do crowd each other. The assumption stands in for a real layer's defects and for reactions on top of it, so the groups' amounts can add up to more than a real face holds. One further run has a single group. Where a layer was calculated in two cells, and its lone fragment binds more strongly in the wider one than in the narrower, that gain is left out, as is any smaller repulsion."}, "checks_against_measurements": ["This model missed our pass mark against published processes (70% of each outcome right, and temperatures within 50 K, better than guessing their median and 75% in order). So did an earlier version, whose cases guided its changes. It ran at its own doses, on flat faces, and is fitted to no case, but wasn't built blind to any. Growth counted, self-limited or not, at any temperature that the paper tried, unless one foreign solid stayed favoured. The figures are rev-vdW-DF2's. Its new cases are too few for a pass. Of 6 processes that grew the metal, it grew it in 3, but all of those are just old cases with one more dose. In 6 that grew an oxide or a nitride, it grew no metal, but nothing else either. For 7 precursors, its temperatures of decomposition were a mean 219 K from the published ones (42% of the absolute temperature; +162 K with its sign), or 120 K (23%; +40 K) if their carbon can become graphite, against 85 K for guessing their median. Many of the published ones are only upper bounds, and one is disputed. On the old cases, which are no test of the changes, it grew the metal in 19 of the 24 that did (RPBE in 4, and rev-vdW-DF2 in 2 if every adsorbate crowds every other), and wrongly in 3 of the 11 that didn't. It was off by 78 K (16%; +58 K) in 18 lowest reported temperatures of growth, against 47 K for guessing, and by 267 K (50%; +255 K) in 8 of decomposition, or 126 K (24%; +37 K) with graphite, against 86 K. Temperatures outside 50 to 650 °C count as those ends, and without graphite 9 of the 15 precursors didn't decompose below 650 °C. Most of the processes that grew the metal burn the ligands of Ru, Rh or Ir, and none confirms the model's growth from a chloride, or of a silicide or an aluminide.", "Against the tabulated enthalpies of 26 whole reactions of 12 precursors (halides, carbonyls and RuO₄), for each molecule of precursor, the mean absolute error was 1.57 eV (47% of the mean size) in rev-vdW-DF2, 1.59 (47%) in r²SCAN+rVV10, 1.94 (57%) in optB88-vdW and 1.76 (52%) in RPBE. Every one was too far uphill in every method, so the methods' spread doesn't show this error. VASP repeated three of them in all but RPBE, and was a further 0.05 to 0.36 eV uphill (2% to 13% of the error). In rev-vdW-DF2, 93 differences between them of over 0.3 eV (5.1 on average) were 15% off, and 95% had the right sign. So rev-vdW-DF2 missed our pass mark (0.5 eV and 15%). For 3 that burn two precursors' ligands, the mean absolute error was 5.53 eV (8.9% of the mean size) in rev-vdW-DF2, 4.46 (7.1%) in r²SCAN+rVV10, 5.67 (9.1%) in optB88-vdW and 4.88 (7.8%) in RPBE. So rev-vdW-DF2 missed our pass mark (the same).", "Against 15 barriers of small molecules on Ru, Rh, Ir and NiAl, derived from measurements (three are those of functionals that match molecular beams, one of them RPBE), the mean absolute error was 0.41 eV (46% of the mean size) in rev-vdW-DF2, 0.50 (55%) in r²SCAN+rVV10, 0.35 (39%) in optB88-vdW and 0.16 (18%) in RPBE. On average rev-vdW-DF2 put the 7 from the gas 0.56 eV (77%) too low, the 5 splittings on the surface 0.29 eV (31%) too low and the 3 recombinations 0.28 eV (22%) too high. In rev-vdW-DF2, 29 differences between them of over 0.2 eV (0.87 on average) were 58% off, and 86% had the right sign. So rev-vdW-DF2 missed our pass mark (0.2 eV and 25%, with differences under 50% off and 85% right in sign). RPBE met it. Trends between faces are barely tested. No measured case had a halogen, a precursor or a large ligand, or was on Mo or a silicide.", "Against 9 binding energies of H, O and small molecules on Ru, Rh and Ir, derived from measurements, the mean absolute error was 0.33 eV (29% of the mean size) in rev-vdW-DF2, 0.49 (43%) in r²SCAN+rVV10, 0.33 (29%) in optB88-vdW and 0.29 (25%) in RPBE. In rev-vdW-DF2, all of them were too strong. RPBE's error is mostly that of NH₃ and two alkanes, which it binds too weakly or not at all. In rev-vdW-DF2, 7 differences between them of over 0.2 eV (0.61 on average) were 25% off, and 100% had the right sign. So rev-vdW-DF2 missed our pass mark (0.2 eV and 25%, with differences under 50% off and 85% right in sign). Trends between faces are barely tested. No measured case had a halogen, a precursor or a large ligand, or was on Mo or a compound."], "this_network": {"fragments": 66, "steps": {"with a saddle": 89, "with no saddle on their lowest proposed path": 3, "with an estimated top": 4}, "layers": 12}, "how_steps_are_given": "Each functional's list is the reaction energy and the barrier (electronic, in eV), and log10 of the rate constant per second at 200, 300 and 400 °C. All are for the bare face, and count from reactants that lie apart, so crowding changes them. A rate is the constant times each reactant's coverage, and a landing's is for one site at its dose's pressure. The bonds and the prefactor are rev-vdW-DF2's, and the prefactor goes with the electronic barrier at 300 °C. The lists of fastest steps rank only scissions, chosen transfers and desorption, and not additions or most other reverse steps, which may be faster.", "cycle": {"simulation": "rev-vdW-DF2's at 400 °C", "outcome": "no growth of PtSi, with solid C favoured", "route": "A closed route for one unit of film, which doesn't run at any useful rate. It's pieced together from the commonest steps in any of that simulation's cycles, with a preference for taking up a co-reactant and for ordinary by-products.", "net": {"reaction": "Pt(CH3)3Cp(g) + SiH4(g) → PtSi(s) + CpH(g) + 3/2 C2H4(g) + 3 H2(g)", "electronic energy, and free energy at 200, 300 and 400 °C with each gas at 1 bar, in eV": {"rev-vdW-DF2": [-1.31, -3.64, -4.05, -4.47], "r²SCAN+rVV10": [-1.13, -3.45, -3.87, -4.28], "optB88-vdW": [-1.21, -3.54, -3.95, -4.37], "RPBE": [-1.23, -3.56, -3.97, -4.39]}, "agreement": "The functionals agree on the sign at 300 °C, where they differ by up to 0.18 eV, or 5% of its mean size.", "by_other_methods": {"about": "Enthalpy at 298 K, partly from measurement. The gases and the solid's free atoms are in each method, in Gaussians, with rev-vdW-DF2's vibrations. The atoms condense by their elements' measured enthalpies of sublimation (CRC Handbook, 2000), and a compound forms from its elements in rev-vdW-DF2. It has no spin–orbit coupling, whose lowering of a heavy atom would put deposition further downhill. No rate or simulation uses it. Against the tabulated enthalpies of 12 reductions of gaseous halides and oxides by H₂, the mean absolute error was 0.46 eV (20% of the mean size) in ωB97M-V, 0.55 (23%) in ωB97M(2) and 0.35 (15%) in CCSD(T). So ωB97M-V missed our pass mark (0.5 eV and 15%). On the 26 reactions by which the slabs' methods were checked, the mean absolute error was 0.72 eV (21% of the mean size) in ωB97M-V, 0.85 (25%) in ωB97M(2) and 0.32 (9.4%) in CCSD(T). On the 3 that burn ligands, the mean absolute error was 1.68 eV (2.7% of the mean size) in ωB97M-V, 1.68 (2.7%) in ωB97M(2) and 0.32 (2.1%) in CCSD(T) (on the 1 that gave a value). No scored case had Rh or Ir.", "enthalpy_at_25_°C_eV": {"CCSD(T)": -1.77, "ωB97M-V": -1.98, "ωB97M(2)": -1.42}}}, "doses": [{"dose": "Pt(CH3)3Cp", "sum": "Pt(CH3)3Cp(g) + Si* → PtSi(s) + cyclo[CCCHCHCH]* + 3/2 C2H4(g) + 5/2 H2(g)", "steps": [{"step": "Pt(CH3)3Cp(g) → Pt(CH3)3(Cp)*", "rev-vdW-DF2": [-0.83, 0.0, 3.7, 3.6, 3.6], "r²SCAN+rVV10": [-1.06, 0.0, 3.7, 3.6, 3.6], "optB88-vdW": [-0.91, 0.0, 3.7, 3.6, 3.6], "RPBE": [0.12, 0.12, -3.1, -2.6, -2.3]}, {"step": "Pt(CH3)3(Cp)* → Pt(CH3)2(Cp)* + CH3*", "rev-vdW-DF2": [-2.98, 0.38, 8.5, 9.2, 9.6], "r²SCAN+rVV10": [-3.38, 0.42, 8.1, 8.8, 9.3], "optB88-vdW": [-2.93, 0.36, 8.8, 9.4, 9.8], "RPBE": [-2.26, 0.52, 7.0, 7.9, 8.6], "bonds_at_the_saddle": "Pt–C 2.32 Å", "log10_prefactor": 12.5}, {"step": "Pt(CH3)2(Cp)* → Pt(CH3)2* + (Cp)*", "rev-vdW-DF2": [-0.56, 0.25, 10.6, 11.0, 11.3], "r²SCAN+rVV10": [-0.66, 0.24, 10.7, 11.1, 11.4], "optB88-vdW": [-0.49, 0.28, 10.3, 10.7, 11.1], "RPBE": [-1.01, 0.26, 10.4, 10.9, 11.2], "bonds_at_the_saddle": "Pt–C 2.69 Å", "log10_prefactor": 13.2}, {"step": "(Cp)* → cyclo[CCHCHCHCH]* + H*", "note": "Its lowest proposed path had no saddle. Any further barrier is the height of a pose on that path over the lowest one.", "rev-vdW-DF2": [-0.09, 0.4, 2.7, 4.4], "r²SCAN+rVV10": [-0.19, -0.6, 1.9, 3.7], "optB88-vdW": [-0.17, 1.36, 0.5, 2.8, 4.5], "RPBE": [-0.25, 1.22, 2.0, 4.1, 5.5], "log10_prefactor": 14.8}, {"step": "cyclo[CCHCHCHCH]* → cyclo[CCCHCHCH]* + H*", "rev-vdW-DF2": [0.07, 1.33, 0.5, 2.7, 4.2], "r²SCAN+rVV10": [-0.05, 1.39, -0.2, 2.1, 3.8], "optB88-vdW": [0.07, 1.39, -0.2, 2.1, 3.8], "RPBE": [-0.06, 1.26, 1.1, 3.2, 4.7], "bonds_at_the_saddle": "C–H 1.62 Å", "log10_prefactor": 14.3}, {"step": "Pt(CH3)2* → Pt(CH3)* + CH3*", "rev-vdW-DF2": [-0.85, 0.0, 12.8, 12.8, 12.8], "r²SCAN+rVV10": [-0.98, 0.0, 13.0, 13.1, 13.1], "optB88-vdW": [-0.86, 0.0, 13.0, 13.1, 13.0], "RPBE": [-0.94, 0.0, 13.0, 13.0, 13.0], "bonds_at_the_saddle": "Pt–C 3.02 Å", "log10_prefactor": 12.8}, {"step": "Pt(CH3)* → Pt* + CH3*", "rev-vdW-DF2": [-0.53, 0.36, 8.0, 8.7, 9.1], "r²SCAN+rVV10": [-0.62, 0.33, 8.4, 9.0, 9.4], "optB88-vdW": [-0.53, 0.32, 8.4, 9.0, 9.4], "RPBE": [-0.22, 0.46, 7.0, 7.8, 8.4], "bonds_at_the_saddle": "Pt–C 2.85 Å", "log10_prefactor": 11.8}, {"step": "CH3* → CH2* + H*", "times": "3", "rev-vdW-DF2": [0.87, 1.88, -6.5, -3.2, -0.9], "r²SCAN+rVV10": [0.83, 2.0, -7.8, -4.3, -1.8], "optB88-vdW": [0.9, 1.95, -7.2, -3.8, -1.4], "RPBE": [1.0, 2.07, -8.6, -4.9, -2.3], "bonds_at_the_saddle": "C–H 1.79 Å", "log10_prefactor": 13.3}, {"step": "2 CH2* → C2H4*", "times": "3/2", "rev-vdW-DF2": [-1.33, 0.98, 4.3, 6.1, 7.3], "r²SCAN+rVV10": [-1.36, 1.03, 3.7, 5.6, 6.9], "optB88-vdW": [-1.36, 0.9, 5.1, 6.7, 7.9], "RPBE": [-1.52, 0.82, 5.9, 7.4, 8.4], "bonds_at_the_saddle": "C–C 2.93 Å", "log10_prefactor": 14.6}, {"step": "C2H4* → C2H4(g)", "times": "3/2", "rev-vdW-DF2": [1.8, 1.8, -1.3, 1.9, 4.1], "r²SCAN+rVV10": [2.14, 2.14, -4.9, -1.1, 1.6], "optB88-vdW": [1.76, 1.76, -0.9, 2.2, 4.4], "RPBE": [1.32, 1.32, 3.8, 6.1, 7.7], "log10_prefactor": 17.7}, {"step": "2 H* → H2*", "times": "5/2", "rev-vdW-DF2": [1.23, 1.66, -3.5, -0.6, 1.4], "r²SCAN+rVV10": [1.59, 1.9, -6.1, -2.7, -0.3], "optB88-vdW": [1.2, 1.7, -4.0, -1.0, 1.1], "RPBE": [1.2, 1.7, -3.9, -0.9, 1.2], "bonds_at_the_saddle": "H–H 0.98 Å", "log10_prefactor": 14.0}, {"step": "H2* → H2(g)", "times": "5/2", "rev-vdW-DF2": [0.05, 0.05, 11.8, 11.7, 11.6], "r²SCAN+rVV10": [0.05, 0.05, 11.8, 11.8, 11.7], "optB88-vdW": [0.07, 0.07, 11.6, 11.5, 11.5], "RPBE": [-0.01, 0.0, 12.4, 12.3, 12.1], "log10_prefactor": 12.2}, {"step": "Pt* → Pt(s)", "reaction_energy_eV": {"rev-vdW-DF2": -0.51, "r²SCAN+rVV10": -0.51, "optB88-vdW": -0.49, "RPBE": -0.42}}, {"step": "Pt(s) + Si* → PtSi(s)", "reaction_energy_eV": {"rev-vdW-DF2": -1.54, "r²SCAN+rVV10": -1.6, "optB88-vdW": -1.52, "RPBE": -1.53}}]}, {"dose": "SiH4", "sum": "cyclo[CCCHCHCH]* + SiH4(g) → CpH(g) + 1/2 H2(g) + Si*", "steps": [{"step": "SiH4(g) → SiH4*", "rev-vdW-DF2": [-0.22, 0.0, 5.2, 5.1, 5.1], "r²SCAN+rVV10": [-0.24, 0.0, 5.2, 5.1, 5.1], "optB88-vdW": [-0.28, 0.0, 5.2, 5.1, 5.1], "RPBE": [0.13, 0.13, 2.7, 3.2, 3.6]}, {"step": "SiH4* → SiH3* + H*", "rev-vdW-DF2": [-1.32, 0.4, 7.7, 8.3, 8.8], "r²SCAN+rVV10": [-1.63, 0.3, 8.7, 9.2, 9.5], "optB88-vdW": [-1.26, 0.49, 6.7, 7.6, 8.1], "RPBE": [-1.31, 0.53, 6.3, 7.2, 7.8], "bonds_at_the_saddle": "Si–H 1.69 Å", "log10_prefactor": 11.8}, {"step": "SiH3* → SiH2* + H*", "rev-vdW-DF2": [-0.28, 0.72, 4.3, 5.6, 6.5], "r²SCAN+rVV10": [-0.41, 0.74, 4.1, 5.4, 6.3], "optB88-vdW": [-0.21, 0.81, 3.4, 4.8, 5.8], "RPBE": [-0.11, 0.95, 1.8, 3.5, 4.7], "bonds_at_the_saddle": "Si–H 1.77 Å", "log10_prefactor": 11.9}, {"step": "SiH2* → SiH* + H*", "rev-vdW-DF2": [-0.39, 0.61, 7.3, 8.3, 9.0], "r²SCAN+rVV10": [-0.42, 0.65, 6.9, 8.0, 8.7], "optB88-vdW": [-0.35, 0.68, 6.6, 7.7, 8.5], "RPBE": [-0.4, 0.62, 7.3, 8.3, 9.0], "bonds_at_the_saddle": "Si–H 1.89 Å", "log10_prefactor": 13.7}, {"step": "SiH* → Si* + H*", "rev-vdW-DF2": [-0.32, 0.44, 9.1, 9.8, 10.3], "r²SCAN+rVV10": [-0.53, 0.49, 8.6, 9.4, 9.9], "optB88-vdW": [-0.29, 0.46, 8.8, 9.6, 10.1], "RPBE": [-0.44, 0.46, 8.8, 9.6, 10.1], "bonds_at_the_saddle": "Si–H 1.93 Å", "log10_prefactor": 13.6}, {"step": "cyclo[CCCHCHCH]* + H* → cyclo[CCHCHCHCH]*", "rev-vdW-DF2": [-0.07, 1.25, 0.1, 2.4, 3.9], "r²SCAN+rVV10": [0.05, 1.44, -1.9, 0.7, 2.5], "optB88-vdW": [-0.07, 1.31, -0.6, 1.8, 3.5], "RPBE": [0.06, 1.32, -0.6, 1.8, 3.4], "bonds_at_the_saddle": "C–H 1.62 Å", "log10_prefactor": 13.4}, {"step": "cyclo[CCHCHCHCH]* + H* → (Cp)*", "note": "Its lowest proposed path had no saddle. Any further barrier is the height of a pose on that path over the lowest one.", "rev-vdW-DF2": [0.09, -2.1, 0.5, 2.3], "r²SCAN+rVV10": [0.19, 1.66, -4.2, -1.2, 0.9], "optB88-vdW": [0.17, 1.53, -2.9, -0.1, 1.8], "RPBE": [0.25, -2.2, 0.4, 2.3], "log10_prefactor": 13.3}, {"step": "(Cp)* + H* → CpH*", "rev-vdW-DF2": [-0.33, 1.12, 1.6, 3.6, 5.1], "r²SCAN+rVV10": [-0.27, 1.29, -0.2, 2.1, 3.8], "optB88-vdW": [-0.38, 1.12, 1.6, 3.7, 5.1], "RPBE": [-0.28, 1.11, 1.8, 3.8, 5.2], "bonds_at_the_saddle": "C–H 1.36 Å", "log10_prefactor": 13.5}, {"step": "CpH* → CpH(g)", "rev-vdW-DF2": [2.18, 2.18, -4.1, -0.2, 2.5], "r²SCAN+rVV10": [2.59, 2.59, -8.4, -3.8, -0.5], "optB88-vdW": [2.17, 2.17, -4.0, -0.1, 2.5], "RPBE": [1.18, 1.18, 6.6, 8.6, 10.0], "log10_prefactor": 19.0}, {"step": "2 H* → H2*", "times": "1/2", "values": "as above"}, {"step": "H2* → H2(g)", "times": "1/2", "values": "as above"}]}]}, "competing_reactions": {"fastest_steps_of_each_reactant_and_ligand": {"Pt(CH3)3(Cp)*": [{"step": "Pt(CH3)3(Cp)* → Pt(CH3)3Cp(g)", "rev-vdW-DF2": [0.83, 0.83, 9.7, 11.0, 11.9], "r²SCAN+rVV10": [1.06, 1.06, 7.2, 9.0, 10.2], "optB88-vdW": [0.91, 0.91, 8.8, 10.3, 11.3], "RPBE": [-0.12, 0.0, 13.0, 13.1, 13.1], "log10_prefactor": 18.3}, {"step": "Pt(CH3)3(Cp)* → Pt(CH3)2(Cp)* + CH3*", "values": "as above"}, {"step": "Pt(CH3)3(Cp)* → Pt(cyclo[CCHCHCHCH])(CH3)3* + H*", "rev-vdW-DF2": [-1.56, 0.64, 6.9, 7.9, 8.5], "r²SCAN+rVV10": [-1.93, 0.65, 6.9, 7.8, 8.5], "optB88-vdW": [-1.61, 0.68, 6.5, 7.5, 8.2], "RPBE": [-0.95, 0.96, 3.6, 5.1, 6.1], "bonds_at_the_saddle": "C–H 1.52 Å", "log10_prefactor": 13.5}], "SiH4*": [{"step": "SiH4* → SiH4(g)", "rev-vdW-DF2": [0.22, 0.22, 11.7, 12.0, 12.1], "r²SCAN+rVV10": [0.24, 0.24, 11.6, 11.8, 11.9], "optB88-vdW": [0.28, 0.28, 11.1, 11.4, 11.6], "RPBE": [-0.13, 0.0, 13.0, 13.1, 13.1], "log10_prefactor": 13.9}, {"step": "SiH4* → SiH3* + H*", "values": "as above"}], "CH3*": [{"step": "CH3* → CH2* + H*", "values": "as above"}, {"step": "CH3* → CH3(g)", "rev-vdW-DF2": [3.03, 3.03, -14.7, -9.3, -5.6], "r²SCAN+rVV10": [3.08, 3.08, -15.2, -9.8, -6.0], "optB88-vdW": [2.99, 2.99, -14.3, -9.0, -5.3], "RPBE": [2.65, 2.65, -10.7, -6.0, -2.8], "log10_prefactor": 17.3}], "(Cp)*": [{"step": "(Cp)* → cyclo[CCHCHCHCH]* + H*", "values": "as above"}, {"step": "(Cp)* → CHCHCHCHCH*", "rev-vdW-DF2": [0.3, 1.79, -4.5, -1.2, 1.1], "r²SCAN+rVV10": [0.24, 1.89, -5.5, -2.1, 0.4], "optB88-vdW": [0.15, 1.66, -3.1, -0.1, 2.0], "RPBE": [0.26, 1.69, -3.4, -0.3, 1.8], "bonds_at_the_saddle": "C–C 2.33 Å", "log10_prefactor": 14.5}]}, "the_precursor_alone": {"about": "One dose and purge of the precursor on the clean face at 400 °C, in rev-vdW-DF2's simulation.", "gases_given_off_less_taken_up_per_nm2": {"H2(g)": 1.2, "Pt(CH3)3Cp(g)": -1.1, "C2H4(g)": 0.39, "CpH(g)": 0.13}, "left_on_each_nm2": {"CH3*": 2.6, "cyclo[CCCHCHCH]*": 1.0, "H*": 0.15}, "one_of_its_routes": "5 PtSi(s) + Pt(CH3)3Cp(g) → Pt6Si5(s) + cyclo[CCCHCHCH]* + H2(g) + 3 CH3*", "steps": [{"step": "Pt(CH3)3Cp(g) → Pt(CH3)3(Cp)*", "values": "as above"}, {"step": "Pt(CH3)3(Cp)* → Pt(CH3)2(Cp)* + CH3*", "values": "as above"}, {"step": "Pt(CH3)2(Cp)* → Pt(CH3)2* + (Cp)*", "values": "as above"}, {"step": "(Cp)* → cyclo[CCHCHCHCH]* + H*", "values": "as above"}, {"step": "cyclo[CCHCHCHCH]* → cyclo[CCCHCHCH]* + H*", "values": "as above"}, {"step": "Pt(CH3)2* → Pt(CH3)* + CH3*", "values": "as above"}, {"step": "Pt(CH3)* → Pt* + CH3*", "values": "as above"}, {"step": "2 H* → H2*", "values": "as above"}, {"step": "H2* → H2(g)", "values": "as above"}, {"step": "Pt* → Pt(s)", "values": "as above"}, {"step": "6 PtSi(s) → Pt6Si5(s) + Si*", "reaction_energy_eV": {"rev-vdW-DF2": 0.8, "r²SCAN+rVV10": 0.7, "optB88-vdW": 0.73, "RPBE": 0.7}}, {"step": "Pt(s) + Si* → PtSi(s)", "values": "as above"}]}, "by_thermodynamics": {"about": "Each reactant's most favourable overall reaction by itself or with the film, whatever its rate, among the calculated solids and this network's gases, by rev-vdW-DF2's free energy at 300 °C.", "Pt(CH3)3Cp": {"reaction": "PtSi(s) + Pt(CH3)3Cp(g) → Pt2Si(s) + 9/2 C(s) + 7/2 CH4(g)", "electronic energy, and free energy at 200, 300 and 400 °C with each gas at 1 bar, in eV": {"rev-vdW-DF2": [-5.64, -6.93, -7.18, -7.41], "r²SCAN+rVV10": [-5.93, -7.22, -7.47, -7.7], "optB88-vdW": [-5.72, -7.01, -7.25, -7.49], "RPBE": [-5.15, -6.45, -6.69, -6.92]}, "agreement": "The functionals agree on the sign at 300 °C, where they differ by up to 0.78 eV, or 11% of its mean size."}, "SiH4": {"reaction": "SiH4(g) → Si(s) + 2 H2(g)", "electronic energy, and free energy at 200, 300 and 400 °C with each gas at 1 bar, in eV": {"rev-vdW-DF2": [-0.24, -0.74, -0.84, -0.94], "r²SCAN+rVV10": [-0.18, -0.69, -0.78, -0.88], "optB88-vdW": [-0.2, -0.7, -0.8, -0.9], "RPBE": [0.0, -0.51, -0.6, -0.7]}, "agreement": "The functionals agree on the sign at 300 °C, where they differ by up to 0.24 eV, or 32% of its mean size."}}, "decomposition_in_the_gas": {"method": "Single points in Gaussian bases in our DFT code, on PBE0-D3(BJ) structures, for the single steps that a search with the learned potential OrbMol-v2 found likeliest. Saddles have transition-state theory's rates, and bonds that break without one a ceiling, from rejoining at every collision. The rates are for 10 Pa of the vapour in 100 Pa of N2, and are forward ones alone, so less is lost where the products rejoin. Surfaces, chains and routes of several steps aren't counted, and can be far faster. Against 5 measured rates of silanes' and aluminium alkyls' eliminations at high pressure, the rates were off by a mean factor of 18.1 in ωB97M-V, 19.8 in PBE0-D3(BJ) and 86.0 in r²SCAN-D4. As free-energy barriers, in ωB97M-V, 8 differences between them of over 0.2 eV (0.68 on average) were 29% off, and 100% had the right sign. So ωB97M-V missed our pass mark (tenfold, with differences under 50% off and 85% right in sign). No transition metal's rate was checked, nor the slowing at low pressure. These rates aren't in the simulation.", "Pt(CH3)3Cp": {"fastest_at_400_°C": "Pt(CH3)3Cp → Pt(CH3)2Cp + CH3", "doubts": ["The total lacks Pt(CH3)3Cp → Pt(cyclo[CCHCHCHCH])(CH3)2 + CH4, which has no rate but may be faster."], "log10 of a ceiling on the calculated channels' forward rate per second at 200, 300 and 400 °C": {"ωB97M-V": [-4.9, -0.8, 2.1], "PBE0-D3(BJ)": [-4.5, -0.5, 2.4], "r²SCAN-D4": [-3.4, 0.5, 3.2], "ωB97M(2)": [-6.5, -2.1, 1.0], "CCSD(T)": [-6.0, -1.7, 1.3]}}, "SiH4": {"fastest_at_400_°C": "SiH4 → SiH2 + H2", "doubts": ["This molecule is one of the check's. At 837 °C and high pressure, ωB97M-V's rate for single molecules is 7.4 times too slow."], "log10 of the calculated channels' forward rate per second at 200, 300 and 400 °C": {"ωB97M-V": [-13.9, -9.4, -6.3], "PBE0-D3(BJ)": [-14.8, -10.2, -6.9], "r²SCAN-D4": [-15.2, -10.5, -7.2], "ωB97M(2)": [-14.9, -10.2, -7.0], "CCSD(T)": [-14.4, -9.8, -6.7]}}}}, "simulated_growth": {"about": "Simulated every 25 °C. Growth is the metal's atoms a nm² in the last cycle, and counts from 0.15. It's unlimited, as in chemical vapour deposition, if it's over 30 or if a dose of the precursor by itself still deposits over a quarter as much after 200 to 1,900 s of it, on the shared steps, which lack any traps or routes that this cycle's add. That deposit may then still be changing, by tenfold or more. What one reactant deposits otherwise is named at about that share, and etching is a net loss of the metal. Such rates assume an endless supply of gas. Self-limited growth needn't be saturated, since the cycle may clear the residues that stop a reactant by itself. A window is where growth is self-limited, the metal's share of the deposit is within 9 at.% of the film's, the precursor doesn't go on depositing with its residues, and no foreign solid is named. One is named only if it's favoured at the end of every dose (in unlimited growth, of the precursor's), among the elements and the incomplete set of compounds, nearly all binary, that were calculated. The face also has to hold over one atom a nm² of each of its foreign elements, even if only in whole ligands, so a solid may be favoured within a window too. Of several, the one that gains most for each of its atoms is named, though another may be more stable. All four functionals put every checked deposition from a halide, a carbonyl or RuO4 too far uphill, by about half of its enthalpy's mean size, so a lack of growth, or etching, may be false even where they agree.", "doubt": "The precursor's carbon has no sink in the model's main runs, so any that stays shuts the face, and limits the growth by assumption. A lack of deposition by the precursor alone, or a window's upper end, is therefore no sign that it's stable. In the other limit, if its carbon can also become graphite with no barrier, which may be too easy, the precursor alone first goes on depositing at 650 °C in rev-vdW-DF2. Only bare C atoms and chains become graphite, so any other fragments can jam the face, and delay that by over 100 K. Near or below the simulated amounts of Si*, DFT's layers rebuild the face or react, so their saturation is unsure, and a real face may go on reacting.", "rev-vdW-DF2": {"outcomes": {"50 to 200 °C": "no growth of PtSi", "225 to 550 °C": "no growth of PtSi, with solid C favoured", "575 to 650 °C": "no growth of PtSi, with solid SiC favoured"}, "°C": [100, 150, 200, 250, 300, 350, 400], "Pt in a cycle": [0, 0, 0, 0, 0.0081, 0.011, 0.0083], "Si in a cycle": [0, 0, 0, 0, 0.0081, 0.011, 0.0083], "Pt from the precursor alone, with no sink for its carbon": [0, 0, 0, 0, 0, 0.016, 0.0087], "Pt from the precursor alone, if its residues can form solids, and its carbon graphite, with no barrier": [0, 0, 0, 0, 0, 0.016, 0.0087], "still_changing_in_the_last_cycle": "350 and 500 to 575 °C", "C left in broken ligands by its first dose": [0.9, 2.4, 4.0, 4.4, 4.6, 4.6, 5.0], "at_400_°C_where_the_cycles_give_no_growth": {"left_on_each_nm2": {"Si*": 16, "cyclo[CCCHCHCH]*": 3.2}, "most_limiting_step": "The face is still slowly filling with C, of which the doses remove less than they bring."}}, "r²SCAN+rVV10": {"outcomes": {"50 to 225 °C": "no growth of PtSi", "250 to 325 °C": "no growth of PtSi, with solid SiC favoured", "350 to 375 °C": "no growth of PtSi, with solid C favoured", "400 to 650 °C": "no growth of PtSi, with solid SiC favoured"}, "°C": [100, 150, 200, 250, 300, 350, 400], "Pt in a cycle": [0, 0, 0, 0, 0, 0.019, 0], "Si in a cycle": [0, 0, 0, 0, 0, 0.019, 0], "Pt from the precursor alone, with no sink for its carbon": [0, 0, 0, 0, 0, 0.013, 0.022], "Pt from the precursor alone, if its residues can form solids, and its carbon graphite, with no barrier": [0, 0, 0, 0, 0, 0.013, 0.022], "still_changing_in_the_last_cycle": "400 to 425 °C", "C left in broken ligands by its first dose": [2.5, 4.2, 5.8, 5.3, 5.0, 5.1, 5.2], "at_400_°C_where_the_cycles_give_no_growth": {"left_on_each_nm2": {"Si*": 16, "cyclo[CCCHCHCH]*": 3.8, "H*": 0.18}, "most_limiting_step": "The face is still slowly filling with C, of which the doses remove less than they bring."}}, "optB88-vdW": {"outcomes": {"50 to 200 °C": "no growth of PtSi", "225 to 550 °C": "no growth of PtSi, with solid C favoured", "575 to 650 °C": "no growth of PtSi, with solid SiC favoured"}, "°C": [100, 150, 200, 250, 300, 350, 400], "Pt in a cycle": [0, 0, 0, 0, 0.0082, 0.023, 0.0071], "Si in a cycle": [0, 0, 0, 0, 0.0082, 0.023, 0.0071], "Pt from the precursor alone, with no sink for its carbon": [0, 0, 0, 0, 0, 0.021, 0.0077], "Pt from the precursor alone, if its residues can form solids, and its carbon graphite, with no barrier": [0, 0, 0, 0, 0, 0.021, 0.0077], "still_changing_in_the_last_cycle": "350 and 525 to 650 °C", "earlier_cycles_that_did_grow_where_the_last_doesn't,_if_ten_or_more": {"400 °C": 13}, "C left in broken ligands by its first dose": [2.2, 3.8, 4.7, 4.9, 4.9, 5.0, 5.5], "at_400_°C_where_the_cycles_give_no_growth": {"left_on_each_nm2": {"Si*": 16, "cyclo[CCCHCHCH]*": 4.3}, "most_limiting_step": "The face is still slowly filling with C, of which the doses remove less than they bring."}}, "RPBE": {"outcomes": {"50 to 650 °C": "no growth of PtSi"}, "°C": [100, 150, 200, 250, 300, 350, 400], "Pt in a cycle": [0, 0, 0, 0, 0, 0, 0], "Si in a cycle": [0, 0, 0, 0, 0, 0, 0], "Pt from the precursor alone, with no sink for its carbon": [0, 0, 0, 0, 0, 0, 0], "Pt from the precursor alone, if its residues can form solids, and its carbon graphite, with no barrier": [0, 0, 0, 0, 0, 0, 0], "C left in broken ligands by its first dose": [0, 0, 0, 0, 0, 0, 0], "at_400_°C_where_the_cycles_give_no_growth": {"left_on_each_nm2": {"Si*": 11}, "most_limiting_step": "Pt(CH3)3(Cp)* → Pt(CH3)2(Cp)* + CH3*, in the dose and purge of Pt(CH3)3Cp. Its barrier on the bare face is 0.52 eV. Made ten times faster both ways, it raises the growth a few cycles later from 6.3e-06 to 4.2e-05, the most of 13 tried that pile up no residue. Over the last 20 of 200 more cycles the mean growth is 4.2e-05 with that haste, and 6.3e-06 without."}}, "rev-vdW-DF2, if every adsorbate crowds every other": {"50 to 225 °C": "no growth of PtSi", "250 to 325 °C": "no growth of PtSi, with solid C favoured", "350 to 650 °C": "no growth of PtSi"}}, "one_simulated_cycle": {"about": "Cycle 100 of rev-vdW-DF2's simulation at 400 °C, on each nm². Only the largest amounts are given.", "doses": [{"dose": "Pt(CH3)3Cp", "gases_given_off_less_taken_up": {"H2(g)": 0.013, "Pt(CH3)3Cp(g)": -0.0083, "C2H4(g)": 0.0077}, "left_after_its_purge": {"Si*": 16, "cyclo[CCCHCHCH]*": 3.2}, "change_in_solids": {}}, {"dose": "SiH4", "gases_given_off_less_taken_up": {"H2(g)": 0.025, "SiH4(g)": -0.0083}, "left_after_its_purge": {"Si*": 16, "cyclo[CCCHCHCH]*": 3.2}, "change_in_solids": {}}], "atoms_still_piling_up_in_each_cycle": {"C": 0.039, "H": 0.024}}, "simulated_window_up_to_400_°C": {"rev-vdW-DF2": "none", "r²SCAN+rVV10": "none", "optB88-vdW": "none", "RPBE": "none", "agreement": "No functional has one.", "rev-vdW-DF2, if every adsorbate crowds every other": "none"}}